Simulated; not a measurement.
{"formula": "CeSeSI2", "space_group": "C2/m", "property": "electric field gradients and quadrupole couplings", "method": {"name": "r²SCAN+rVV10", "program": "dft", "known_error": "In our tests on 74 crystals, 83 quadrupole couplings of various elements lay typically 10% from the measured ones, and within 25% four times in five, though small ones can be far off."}, "notes": ["The gradients are for atoms at rest. Vzz is the tensor's principal value of largest size. A coupling is the size of eQVzz/h, for the isotope's tabulated quadrupole moment Q (Stone, IAEA, INDC(NDS)-0833, 2021).", "Spin–orbit coupling is left out, which can move the gradients at and beside Ce and I. In our tests it moved some heavy elements' by next to nothing, and Bi's in Bi₂Se₃ by over half.", "The remaining notes are on the crystal's structure and ground state.", "r²SCAN leaves the 4f electron of trivalent Ce at the Fermi level, which can make an insulator a metal. A partly filled 4f shell has several states in r²SCAN, and a calculation can end in one that is up to 0.1 eV per atom above the lowest."], "caution": "Some of these results are doubtful; see the notes after them.", "values": {"sites": {"Ce": {"Vzz_1e21_V_per_m2": null}, "Se": {"Vzz_1e21_V_per_m2": 49.1, "asymmetry": 0.07}, "S": {"Vzz_1e21_V_per_m2": 19.9, "asymmetry": 0.05, "isotope": "33S", "quadrupole_coupling_size_MHz": 33.4, "highest_NQR_line_MHz": 16.7}, "I": {"Vzz_1e21_V_per_m2": -12.1, "asymmetry": 0.8, "Vzz_axis": "at 90° to its shortest bond (to Ce)", "isotope": "127I", "quadrupole_coupling_size_MHz": 201, "highest_NQR_line_MHz": 54.9}}}, "structure": {"cell": {"a": 7.658, "b": 13.286, "c": 7.472, "beta": 111.16}, "sites": [["Ce", "4g", 0, 0.1437, 0], ["Se", "4i", 0.3091, 0, 0.1497], ["S", "4i", 0.1034, 0, 0.2906], ["I", "8j", 0.2443, 0.1894, 0.7452]], "relaxed_in": "r²SCAN+rVV10", "starting_structure": "a calculated one, made by putting other elements into a structure from the Materials Project or the Crystallography Open Database and relaxing it with the learned potential PET-OMat"}, "ground_state": {"method": "r²SCAN+rVV10", "program": "dft", "energy_above_hull_meV_per_atom": 50, "magnetic_order": "none"}, "notes_on_the_results": {"notes": ["In 10²¹ V/m², Vzz comes out as +2.16 (asymmetry 0.50) at Ce. That isn't given as a value, since the f shell may be partly filled, and this calculation can't be relied on for which of its orbitals are filled.", "By Löwdin's projections, I's p orbital along the axis of Vzz holds 1.82 electrons, and the two across it 1.70 each on average. These counts move charge from anions to cations, so they compare only between sites with like neighbours, and to about 0.03 electron. In our tests an imbalance of under 0.2 electron followed the gradient poorly.", "Where the asymmetry is near 1, Vzz's sign and axis say little.", "The remaining notes are on the crystal's structure and ground state.", "At its size, the gap in r²SCAN+rVV10 is typically 20 to 40% too narrow, by our tests, and can be under half the real one.", "Its Ce comes out tetravalent, with no moment, which is doubtful in a compound without N, O, F or Cl: in our tests Ce was trivalent in all 30 such compounds that had a gap and a measured structure, though most of their formulas ask for that. So the real crystal, if it exists, may have moments on Ce, and then a narrower gap or none, whatever the method's usual error."]}, "run_times": {"this_property": ["r²SCAN+rVV10 single point with electric field gradients (10 atoms, 5×5×5 k-mesh): 34 s on 16 vCPUs (Intel Xeon).", "r²SCAN+rVV10 single point (10 atoms, 5×5×5 k-mesh): 41 s on 16 vCPUs (Intel Xeon).", "Together these used 20 vCPU-minutes."]}}